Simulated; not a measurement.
{"formula": "ScCo4Sn4Ge2", "space_group": "I-42m", "property": "plasma frequency and Fermi velocity", "method": {"name": "r²SCAN", "program": "The DFT code and BoltzTraP2 26.3.1", "known_error": "In our tests on 28 metals, its plasma frequencies missed the measured ones by 13% in the median and were mostly too high, most of all in the magnets Fe and FeSn, at 1.7 and 2.6 times the measured."}, "notes": ["BoltzTraP2 interpolated the bands from 288 irreducible k-points. The sums over the Fermi surface are at 300 K, without spin–orbit coupling. The plasma frequency is Drude's, unscreened. All electrons are taken to have one mean free path λ, which isn't calculated. Correlations that make electrons heavier are left out.", "These are the figures of the magnetic order that is given, and can change much with that order.", "The remaining notes are on the crystal's structure and ground state.", "r²SCAN puts the magnetic metals Cr, Fe and Co too low in energy beside many of their compounds, so one that has been made can seem unstable, most of all where that element is among its competing phases. r²SCAN puts grey tin, the reference for Sn, about 0.1 eV per atom too far below white tin, the metal (against the real difference in Mehl et al., arXiv:2010.07168). So a metal's formation energy can be about 0.1 eV too high for each Sn atom, as our fit to measured intermetallics also finds, with a wide scatter. That changes its energy above the hull only where elemental Sn is a competing phase."], "caution": "The crystal's structure or ground state is in some doubt; see the notes after the results.", "structure": {"cell": {"a": 6.277, "c": 9.439}, "sites": [["Sc", "2a", 0, 0, 0], ["Co", "8i", 0.1846, 0.1846, 0.4338], ["Sn", "8i", 0.1723, 0.1723, 0.7094], ["Ge", "4c", 0, 0.5, 0]], "relaxed_in": "r²SCAN", "starting_structure": "a calculated one from the Open Quantum Materials Database"}, "values": {"plasma_frequency_eV": 3.06, "rms_fermi_velocity_1e5_m_per_s": 3.71, "resistivity_times_mean_free_path_1e-16_ohm_m2": 20.4, "lowest_plasma_frequency_eV": 2.67, "highest_plasma_frequency_eV": 3.25, "resistivity_times_mean_free_path_along_best_axis_1e-16_ohm_m2": 18.5, "resistivity_times_mean_free_path_along_worst_axis_1e-16_ohm_m2": 25.7, "spin_polarisation_of_current_percent": 31}, "ground_state": {"method": "r²SCAN", "program": "dft", "energy_above_hull_meV_per_atom": 84, "magnetic_order": "ferromagnetic"}, "notes_on_the_results": {"notes": ["The plasma frequency is 3.25 eV in the ab plane and 2.67 along c, with a root mean square of 3.06.", "The resistivity times λ is 18.5 × 10⁻¹⁶ Ω m² in the ab plane and 25.7 along c, with a harmonic mean of 20.4.", "The mean plasma frequency is 2.48 eV for the majority spin and 1.80 eV for the minority spin, which add in squares. In these sums the two spins have 0.25 and 0.19 states per eV and atom, with root-mean-square velocities of 3.98 and 3.32 × 10⁵ m/s. With one relaxation time, the current's spin polarisation is 31%, in favour of the majority spin.", "The remaining notes are on the crystal's structure and ground state.", "DFT often gives a metal weak moments that the real one lacks, so this one's may not be real."]}, "run_times": {"this_property": ["r²SCAN single point with band energies, 5 runs (11 atoms, 8×8×8 k-mesh, spin-polarised): from 26 s (bands at 50 k-points) to 76 s (bands at 320 k-points) on 16 vCPUs (AMD EPYC), summing to 4.3 min.", "BoltzTraP2, band interpolation and Boltzmann transport, 3 runs (11 atoms, 10 bands): from 3 s (50 irreducible k-points) to 5 s (288 irreducible k-points) on 4 vCPUs (Intel Xeon), summing to 12 s.", "Together these used 70 vCPU-minutes."]}}